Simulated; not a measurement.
{"formula": "La6Co2Pd", "space_group": "P-31m", "property": "relaxed structure and formation energy", "method": {"name": "r²SCAN+rVV10", "program": "dft", "known_error": "On layered crystals in our tests, it missed measured formation enthalpies by 0.08 eV per atom and volumes by 1.9% on average. Its competing phases and elements may have used any of our builds. Put on one zero, their energies agreed within 0.13 meV per atom in nine of ten, but about one magnetic run in fifty ended in another state."}, "notes": ["A learned potential took the relaxation's first steps, and DFT finished it. No distortion of lower symmetry was looked for, except any that an order of spins or orbitals brings, so the crystal may be unstable against one.", "The hull is built from a list of measured and predicted phases of these elements, in the same method. Most of those were relaxed by a learned potential and then loosely by DFT, which in a few left the potential's cell as it was.", "In our tests the cohesive energies of 22 transition metals missed by 0.4 eV per atom on average, and a compound carries its elements' errors in proportion.", "The states at the Fermi level are averaged over about 0.1 eV.", "Our list of phases has no other structure of this formula, so none was compared.", "r²SCAN puts the magnetic metals Cr, Fe and Co too low in energy beside many of their compounds, so one that has been made can seem unstable, most of all where that element is among its competing phases. In our tests, the formation energies of CoSb, Co₂P, Zr₂Co, HfCo₂, FeGe, FeSi and Cr₃Si lay about 0.1 to 0.2 eV per atom above measured ones, but those of Pt's alloys with Cr or Fe (CrPt₃, FePt, FePt₃ and Fe₃Pt) lay about as far below."], "values": {"formation_energy_eV_per_atom": -0.087, "energy_above_hull_meV_per_atom": 132, "cohesive_energy_eV_per_atom": 4.51, "band_gap_eV": 0.0, "states_at_fermi_level_per_eV_per_atom": 1.03, "unenhanced_sommerfeld_coefficient_mJ_per_K2_per_mol_of_atoms": 2.43, "density_g_per_cm3": 6.12, "volume_Å3_per_atom": 31.87, "magnetic_order": "none", "dimensions_of_bonding": 2, "is_polar": false, "nearest_neighbours_Å": {"La–Co": 2.74, "La–Pd": 2.92}, "neighbours": {"La": "2 Co at 2.74 Å, 1 Pd at 2.92 Å and 7 La (1 at 3.69, 2 at 3.94 and 4 at 3.95 Å)", "Co": "6 La at 2.74 Å [octahedron, angles 84 to 92°]", "Pd": "6 La at 2.92 Å [octahedron, angles 85 to 95°]"}, "lowest_mixture_of_other_formulas": [{"formula": "La7Pd3", "space_group": "P6_3mc", "share_of_atoms": 0.37, "formation_energy_eV_per_atom": -0.515, "structure_is_from": "the Materials Project"}, {"formula": "LaCo", "space_group": "P6_3/mmc", "share_of_atoms": 0.321, "formation_energy_eV_per_atom": -0.054, "structure_is_from": "our own calculations"}, {"formula": "La4Co", "space_group": "I4_1/amd", "share_of_atoms": 0.309, "formation_energy_eV_per_atom": -0.035, "structure_is_from": "Alexandria"}], "energy_above_that_mixture_meV_per_atom": 132}, "structure": {"cell": {"a": 7.038, "c": 6.685}, "sites": [["La", "6k", 0.3535, 0, 0.2289], ["Co", "2c", "1/3", "2/3", 0], ["Pd", "1a", 0, 0, 0]], "relaxed_in": "r²SCAN+rVV10", "before_relaxation": {"source": "a calculated one from the Alexandria database", "space_group": "P-31m", "cell": {"a": 7.146, "c": 6.638}, "sites": [["La", "6k", 0.3521, 0, 0.2291], ["Co", "2c", "1/3", "2/3", 0], ["Pd", "1a", 0, 0, 0]]}}, "notes_on_the_results": {"notes": ["The strongest bonds, judged by their lengths, form layers, and the shortest contact between those is La–La at 4.17 Å.", "The formation energy is relative to double hcp La, ferromagnetic fcc Co (lower in r²SCAN+rVV10 than its usual form) and fcc Pd (ferromagnetic in r²SCAN+rVV10, unlike the real metal; the moments lower that metal by about 10 meV per Pd atom).", "No lower state came from starting with parallel or opposed spins. The first, coarse run had moments, which died in the relaxation."]}, "run_times": {"relaxation_and_ground_state": ["The learned potential PET-OMat, first guess at the structure, which DFT may not use (9 atoms): 7 s on 4 vCPUs (Intel Xeon).", "r²SCAN+rVV10 single point, 7 runs (9 atoms): from 14 s (150 k-points, light settings) to 52 s (150 k-points, spin-polarised, light settings) on 4 vCPUs (AMD EPYC), summing to 4.1 min.", "r²SCAN+rVV10 single point, 3 runs: from 10 s (9 atoms, 392 k-points) to 36 s (9 atoms, 150 k-points, spin-polarised, light settings) on 16 vCPUs (AMD EPYC), summing to 81 s.", "r²SCAN+rVV10 relaxation, 2 runs (9 atoms, 150 k-points, spin-polarised, 5 steps): 23 to 28 s each on 16 vCPUs (AMD EPYC).", "r²SCAN+rVV10 single point with band energies (9 atoms, 192 k-points, bands at 116 k-points): 12 s on 16 vCPUs (AMD EPYC).", "Together these used 55 vCPU-minutes."]}}